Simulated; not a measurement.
{"series": "On GaF₃(01-12) at its fivefold site, one Ga atom takes one SCH₃ after another", "what_changes": "their number", "about": "These values are gathered from the members' own records, and the series may have further members that aren't given here. A pair of members is compared in the methods that have both. The methods disagree on it if two put it in opposite orders, each by more than any stated margin, and it's otherwise too close to tell if one is within that margin. Signs are counted likewise. A percentage is null where the mean size is within the margin. Agreement between methods doesn't show that they're right.", "quantities": [{"quantity": "the energy to take up the last ligand from its acid, in eV", "methods_and_checks": ["A model of a step in thermal atomic layer etching. Materials and reagents are varied systematically, so this pair needn't be a known or workable etch. Each value is the energy of its equation's right side less the left, so a large positive one is a very unfavourable step. What isn't in square brackets is a gas. Each gas is the one written molecule, though some would condense or form dimers, as those of Al and Ga do strongly. Plane-wave PAW DFT, with no zero-point terms. Learned potentials proposed the structures, r²SCAN+rVV10 converged them, and any other method is a single point on those. RPBE has no dispersion term, so can put a state that dispersion binds, as it does a large adsorbed molecule, far too high. This sort missed our check against the temperatures at which chlorosilanes and TiCl₄ begin to etch fluoride powders, which tests only an order. Over 17 cases, the energy of an atom's whole removal from one flat face in r²SCAN+rVV10 put 28 of 38 like pairs (74%) in the measured order, where the mark was 75% and chance gives 50%. Those cases rest on seven slabs, and no other ligand or sort of surface was tested. With two or more ligands on the atom, one search alone can miss a far lower form. "], "members": [{"member": "1", "note": "[surface] + CH₃SH → [Ga with 1 SCH₃] + HF.", "r²SCAN+rVV10": -0.38, "HSE06-D3(BJ)": -0.45, "rev-vdW-DF2": -0.46, "RPBE": 0.03, "ωB97M-V": -0.37}, {"member": "2", "note": "[Ga with 1 SCH₃] + CH₃SH → [Ga with 2 SCH₃] + HF. By a learned potential, the surface with 2 SCH₃ on its Ga atom and 2 F fewer is metastable by about 0.9 eV.", "r²SCAN+rVV10": 0.07, "HSE06-D3(BJ)": -0.07, "rev-vdW-DF2": -0.01, "RPBE": 0.53, "ωB97M-V": 0.08}, {"member": "3", "note": "[Ga with 2 SCH₃] + CH₃SH → [Ga with 3 SCH₃] + HF. With 3 SCH₃, the Ga atom has moved 4.2 Å from its site, and is already partly removed. By a learned potential, the surface with 3 SCH₃ on its Ga atom and 3 F fewer is metastable by about 1.6 eV.", "r²SCAN+rVV10": 0.84, "HSE06-D3(BJ)": 0.52, "rev-vdW-DF2": 0.4, "RPBE": 0.34, "ωB97M-V": 0.79}], "agreement": {"margin": 0.03, "all methods but RPBE": {"on_each_member's_sign": {"agree": 2, "disagree": 1}, "on_each_pair's_order": {"agree": 3, "disagree": 0}}, "all methods": {"on_each_member's_sign": {"agree": 1, "disagree": 1, "too_close_to_tell": 1}, "on_each_pair's_order": {"agree": 2, "disagree": 1}}, "HSE06-D3(BJ) against r²SCAN+rVV10": {"on_each_member's_sign": {"agree": 2, "disagree": 1}, "on_each_pair's_order": {"agree": 3, "disagree": 0}, "mean_difference": -0.177, "mean_absolute_difference_as_percent_of_the_mean_size": 41.1, "mean_absolute_difference_in_changes_between_members_as_percent_of_their_mean_size": 20.5}, "rev-vdW-DF2 against r²SCAN+rVV10": {"on_each_member's_sign": {"agree": 2, "disagree": 0, "too_close_to_tell": 1}, "on_each_pair's_order": {"agree": 3, "disagree": 0}, "mean_difference": -0.2, "mean_absolute_difference_as_percent_of_the_mean_size": 46.5, "mean_absolute_difference_in_changes_between_members_as_percent_of_their_mean_size": 29.5}, "ωB97M-V against r²SCAN+rVV10": {"on_each_member's_sign": {"agree": 3, "disagree": 0}, "on_each_pair's_order": {"agree": 3, "disagree": 0}, "mean_difference": -0.01, "mean_absolute_difference_as_percent_of_the_mean_size": 5.4, "mean_absolute_difference_in_changes_between_members_as_percent_of_their_mean_size": 4.9}, "RPBE against r²SCAN+rVV10": {"on_each_member's_sign": {"agree": 2, "disagree": 0, "too_close_to_tell": 1}, "on_each_pair's_order": {"agree": 2, "disagree": 1}, "mean_difference": 0.123, "mean_absolute_difference_as_percent_of_the_mean_size": 106.2, "mean_absolute_difference_in_changes_between_members_as_percent_of_their_mean_size": 78.7}}}, {"quantity": "the energy for the atom to leave with its ligands, in eV", "methods_and_checks": ["A model of a step in thermal atomic layer etching. Materials and reagents are varied systematically, so this pair needn't be a known or workable etch. Each value is the energy of its equation's right side less the left, so a large positive one is a very unfavourable step. What isn't in square brackets is a gas. Each gas is the one written molecule, though some would condense or form dimers, as those of Al and Ga do strongly. Plane-wave PAW DFT, with no zero-point terms. Learned potentials proposed the structures, r²SCAN+rVV10 converged them, and any other method is a single point on those. RPBE has no dispersion term, so can put a state that dispersion binds, as it does a large adsorbed molecule, far too high. This sort missed our check against the temperatures at which chlorosilanes and TiCl₄ begin to etch fluoride powders, which tests only an order. Over 17 cases, the energy of an atom's whole removal from one flat face in r²SCAN+rVV10 put 28 of 38 like pairs (74%) in the measured order, where the mark was 75% and chance gives 50%. Those cases rest on seven slabs, and no other ligand or sort of surface was tested. With two or more ligands on the atom, one search alone can miss a far lower form. "], "members": [{"member": "1", "note": "[Ga with 1 SCH₃] → [vacancy] + GaF₂(SCH₃). In r²SCAN+rVV10 the vacancy can heal by 1.1 eV.", "r²SCAN+rVV10": 4.84, "HSE06-D3(BJ)": 4.33, "rev-vdW-DF2": 3.87, "RPBE": 1.97, "ωB97M-V": 4.63}, {"member": "2", "note": "[Ga with 2 SCH₃] → [vacancy] + GaF(SCH₃)₂. By a learned potential, the surface with 2 SCH₃ on its Ga atom and 2 F fewer is metastable by about 0.9 eV. In r²SCAN+rVV10 the vacancy can heal by 1.1 eV.", "r²SCAN+rVV10": 4.64, "HSE06-D3(BJ)": 4.2, "rev-vdW-DF2": 3.75, "RPBE": 1.37, "ωB97M-V": 4.45}, {"member": "3", "note": "[Ga with 3 SCH₃] → [vacancy] + Ga(SCH₃)₃. With 3 SCH₃, the Ga atom has moved 4.2 Å from its site, and is already partly removed. By a learned potential, the surface with 3 SCH₃ on its Ga atom and 3 F fewer is metastable by about 1.6 eV. In r²SCAN+rVV10 the vacancy can heal by 1.1 eV.", "r²SCAN+rVV10": 3.75, "HSE06-D3(BJ)": 3.53, "rev-vdW-DF2": 3.29, "RPBE": 1.08, "ωB97M-V": 3.61}], "agreement": {"margin": 0.03, "all methods but RPBE": {"on_each_member's_sign": {"agree": 3, "disagree": 0}, "on_each_pair's_order": {"agree": 3, "disagree": 0}}, "all methods": {"on_each_member's_sign": {"agree": 3, "disagree": 0}, "on_each_pair's_order": {"agree": 3, "disagree": 0}}, "HSE06-D3(BJ) against r²SCAN+rVV10": {"on_each_member's_sign": {"agree": 3, "disagree": 0}, "on_each_pair's_order": {"agree": 3, "disagree": 0}, "mean_difference": -0.39, "mean_absolute_difference_as_percent_of_the_mean_size": 8.8, "mean_absolute_difference_in_changes_between_members_as_percent_of_their_mean_size": 26.6}, "rev-vdW-DF2 against r²SCAN+rVV10": {"on_each_member's_sign": {"agree": 3, "disagree": 0}, "on_each_pair's_order": {"agree": 3, "disagree": 0}, "mean_difference": -0.773, "mean_absolute_difference_as_percent_of_the_mean_size": 17.5, "mean_absolute_difference_in_changes_between_members_as_percent_of_their_mean_size": 46.8}, "ωB97M-V against r²SCAN+rVV10": {"on_each_member's_sign": {"agree": 3, "disagree": 0}, "on_each_pair's_order": {"agree": 3, "disagree": 0}, "mean_difference": -0.18, "mean_absolute_difference_as_percent_of_the_mean_size": 4.1, "mean_absolute_difference_in_changes_between_members_as_percent_of_their_mean_size": 6.4}, "RPBE against r²SCAN+rVV10": {"on_each_member's_sign": {"agree": 3, "disagree": 0}, "on_each_pair's_order": {"agree": 3, "disagree": 0}, "mean_difference": -2.94, "mean_absolute_difference_as_percent_of_the_mean_size": 66.6, "mean_absolute_difference_in_changes_between_members_as_percent_of_their_mean_size": 55.0}}}, {"quantity": "the energy of the whole removal from this site, in eV", "methods_and_checks": ["A model of a step in thermal atomic layer etching. Materials and reagents are varied systematically, so this pair needn't be a known or workable etch. Each value is the energy of its equation's right side less the left, so a large positive one is a very unfavourable step. What isn't in square brackets is a gas. Each gas is the one written molecule, though some would condense or form dimers, as those of Al and Ga do strongly. Plane-wave PAW DFT, with no zero-point terms. Learned potentials proposed the structures, r²SCAN+rVV10 converged them, and any other method is a single point on those. RPBE has no dispersion term, so can put a state that dispersion binds, as it does a large adsorbed molecule, far too high. This sort missed our check against the temperatures at which chlorosilanes and TiCl₄ begin to etch fluoride powders, which tests only an order. Over 17 cases, the energy of an atom's whole removal from one flat face in r²SCAN+rVV10 put 28 of 38 like pairs (74%) in the measured order, where the mark was 75% and chance gives 50%. Those cases rest on seven slabs, and no other ligand or sort of surface was tested. With two or more ligands on the atom, one search alone can miss a far lower form. "], "members": [{"member": "1", "note": "[surface] + CH₃SH → [vacancy] + GaF₂(SCH₃) + HF. In r²SCAN+rVV10 the vacancy can heal by 1.1 eV.", "r²SCAN+rVV10": 4.45, "HSE06-D3(BJ)": 3.88, "rev-vdW-DF2": 3.41, "RPBE": 2.01, "ωB97M-V": 4.26}, {"member": "2", "note": "[surface] + 2 CH₃SH → [vacancy] + GaF(SCH₃)₂ + 2 HF. In r²SCAN+rVV10 the vacancy can heal by 1.1 eV.", "r²SCAN+rVV10": 4.33, "HSE06-D3(BJ)": 3.69, "rev-vdW-DF2": 3.28, "RPBE": 1.94, "ωB97M-V": 4.16}, {"member": "3", "note": "[surface] + 3 CH₃SH → [vacancy] + Ga(SCH₃)₃ + 3 HF. In r²SCAN+rVV10 the vacancy can heal by 1.1 eV.", "r²SCAN+rVV10": 4.28, "HSE06-D3(BJ)": 3.53, "rev-vdW-DF2": 3.22, "RPBE": 1.99, "ωB97M-V": 4.11}], "agreement": {"margin": 0.03, "all methods but RPBE": {"on_each_member's_sign": {"agree": 3, "disagree": 0}, "on_each_pair's_order": {"agree": 3, "disagree": 0}}, "all methods": {"on_each_member's_sign": {"agree": 3, "disagree": 0}, "on_each_pair's_order": {"agree": 1, "disagree": 1, "too_close_to_tell": 1}}, "HSE06-D3(BJ) against r²SCAN+rVV10": {"on_each_member's_sign": {"agree": 3, "disagree": 0}, "on_each_pair's_order": {"agree": 3, "disagree": 0}, "mean_difference": -0.653, "mean_absolute_difference_as_percent_of_the_mean_size": 15.0, "mean_absolute_difference_in_changes_between_members_as_percent_of_their_mean_size": 105.9}, "rev-vdW-DF2 against r²SCAN+rVV10": {"on_each_member's_sign": {"agree": 3, "disagree": 0}, "on_each_pair's_order": {"agree": 3, "disagree": 0}, "mean_difference": -1.05, "mean_absolute_difference_as_percent_of_the_mean_size": 24.1, "mean_absolute_difference_in_changes_between_members_as_percent_of_their_mean_size": 11.8}, "ωB97M-V against r²SCAN+rVV10": {"on_each_member's_sign": {"agree": 3, "disagree": 0}, "on_each_pair's_order": {"agree": 3, "disagree": 0}, "mean_difference": -0.177, "mean_absolute_difference_as_percent_of_the_mean_size": 4.1, "mean_absolute_difference_in_changes_between_members_as_percent_of_their_mean_size": 11.8}, "RPBE against r²SCAN+rVV10": {"on_each_member's_sign": {"agree": 3, "disagree": 0}, "on_each_pair's_order": {"agree": 1, "disagree": 1, "too_close_to_tell": 1}, "mean_difference": -2.37, "mean_absolute_difference_as_percent_of_the_mean_size": 54.5, "mean_absolute_difference_in_changes_between_members_as_percent_of_their_mean_size": 88.2}}}, {"quantity": "the energy of the whole removal from the bulk crystal, in eV", "methods_and_checks": ["A model of a step in thermal atomic layer etching. Materials and reagents are varied systematically, so this pair needn't be a known or workable etch. Each value is the energy of its equation's right side less the left, so a large positive one is a very unfavourable step. What isn't in square brackets is a gas. Each gas is the one written molecule, though some would condense or form dimers, as those of Al and Ga do strongly. Plane-wave PAW DFT, with no zero-point terms. Learned potentials proposed the structures, r²SCAN+rVV10 converged them, and any other method is a single point on those. RPBE has no dispersion term, so can put a state that dispersion binds, as it does a large adsorbed molecule, far too high. This sort missed our check against the temperatures at which chlorosilanes and TiCl₄ begin to etch fluoride powders, which tests only an order. Over 17 cases, the energy of an atom's whole removal from one flat face in r²SCAN+rVV10 put 28 of 38 like pairs (74%) in the measured order, where the mark was 75% and chance gives 50%. Those cases rest on seven slabs, and no other ligand or sort of surface was tested. With two or more ligands on the atom, one search alone can miss a far lower form. "], "members": [{"member": "1", "note": "[Ga's share of the crystal] + CH₃SH → GaF₂(SCH₃) + HF.", "r²SCAN+rVV10": 2.62, "HSE06-D3(BJ)": 2.18, "rev-vdW-DF2": 1.89, "RPBE": 0.86, "ωB97M-V": 2.47}, {"member": "2", "note": "[Ga's share of the crystal] + 2 CH₃SH → GaF(SCH₃)₂ + 2 HF.", "r²SCAN+rVV10": 2.5, "HSE06-D3(BJ)": 1.99, "rev-vdW-DF2": 1.76, "RPBE": 0.79, "ωB97M-V": 2.37}, {"member": "3", "note": "[Ga's share of the crystal] + 3 CH₃SH → Ga(SCH₃)₃ + 3 HF.", "r²SCAN+rVV10": 2.45, "HSE06-D3(BJ)": 1.83, "rev-vdW-DF2": 1.7, "RPBE": 0.84, "ωB97M-V": 2.32}], "agreement": {"margin": 0.03, "all methods but RPBE": {"on_each_member's_sign": {"agree": 3, "disagree": 0}, "on_each_pair's_order": {"agree": 3, "disagree": 0}}, "all methods": {"on_each_member's_sign": {"agree": 3, "disagree": 0}, "on_each_pair's_order": {"agree": 1, "disagree": 1, "too_close_to_tell": 1}}, "HSE06-D3(BJ) against r²SCAN+rVV10": {"on_each_member's_sign": {"agree": 3, "disagree": 0}, "on_each_pair's_order": {"agree": 3, "disagree": 0}, "mean_difference": -0.523, "mean_absolute_difference_as_percent_of_the_mean_size": 20.7, "mean_absolute_difference_in_changes_between_members_as_percent_of_their_mean_size": 105.9}, "rev-vdW-DF2 against r²SCAN+rVV10": {"on_each_member's_sign": {"agree": 3, "disagree": 0}, "on_each_pair's_order": {"agree": 3, "disagree": 0}, "mean_difference": -0.74, "mean_absolute_difference_as_percent_of_the_mean_size": 29.3, "mean_absolute_difference_in_changes_between_members_as_percent_of_their_mean_size": 11.8}, "ωB97M-V against r²SCAN+rVV10": {"on_each_member's_sign": {"agree": 3, "disagree": 0}, "on_each_pair's_order": {"agree": 3, "disagree": 0}, "mean_difference": -0.137, "mean_absolute_difference_as_percent_of_the_mean_size": 5.4, "mean_absolute_difference_in_changes_between_members_as_percent_of_their_mean_size": 11.8}, "RPBE against r²SCAN+rVV10": {"on_each_member's_sign": {"agree": 3, "disagree": 0}, "on_each_pair's_order": {"agree": 1, "disagree": 1, "too_close_to_tell": 1}, "mean_difference": -1.69, "mean_absolute_difference_as_percent_of_the_mean_size": 67.1, "mean_absolute_difference_in_changes_between_members_as_percent_of_their_mean_size": 88.2}}}]}